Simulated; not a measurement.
{"formula": "(H3O)LiSO4", "space_group": "Pna2_1", "property": "large polarons", "method": {"name": "r²SCAN, by Fröhlich's model and Feynman's solution of it, from the band masses, the Born charges and the vibrations at Γ", "program": "dft", "known_error": "In our tests on six simple semiconductors and halides, the electrons' coupling lay within 20% of the value that follows from measurements in five (listed by Devreese, arXiv:cond-mat/0004497) and was half of it in CuCl (whose measured phonon we took from memory), and holes, edges of d or f bands and compounds of Pb, Bi or Po weren't tested."}, "notes": ["Masses are in electron masses, at the polar phonons' energy from each band edge, and α is the Fröhlich coupling. The model leaves out short-range forces, which can trap a carrier whatever its α.", "The remaining notes are on the crystal's structure and ground state.", "The gap in r²SCAN is typically 20 to 30% too narrow, by our tests."], "caution": "Some of these results are doubtful; see the notes after them.", "values": {"electron_frohlich_coupling": 2.94, "electron_polaron_binding_meV": 270, "electron_polaron_mass_m_e": 1.1, "hole_frohlich_coupling": 11.8, "hole_polaron_binding_meV": null, "hole_polaron_mass_m_e": null, "mean_longitudinal_polar_phonon_meV": 88}, "structure": {"cell": {"a": 8.425, "b": 8.345, "c": 5.622}, "sites": [["Li", "4a", 0.1989, 0.0825, 0], ["H", "4a", 0.01, 0.1793, 0.4846], ["H", "4a", 0.0926, 0.6471, 0.923], ["H", "4a", 0.1003, 0.3388, 0.3594], ["S", "4a", 0.1891, 0.9361, 0.5024], ["O", "4a", 0.0133, 0.2995, 0.4678], ["O", "4a", 0.0221, 0.9887, 0.5301], ["O", "4a", 0.1984, 0.7753, 0.4032], ["O", "4a", 0.2319, 0.554, 0.8396], ["O", "4a", 0.2322, 0.4427, 0.2392]], "relaxed_in": "r²SCAN", "starting_structure": "a calculated one from the Materials Cloud three-dimensional crystals database, as copied in the data set Massive Atomic Diversity"}, "ground_state": {"method": "r²SCAN", "program": "dft", "energy_above_hull_meV_per_atom": 10, "magnetic_order": "none"}, "notes_on_the_results": {"notes": ["ε∞ is 2.23 and ε₀ is 6.08, and 1/ε∞ − 1/ε₀, as a mean over directions, is 0.282. The longitudinal polar modes that screen most lie between 32 and 331 meV. One mean stands for them only roughly.", "Electrons, at Γ: the conductivity mass is 0.59, and α uses ⟨√m⟩² = 0.59. Summed over the polar modes, α is 2.94, and with a mean phonon of 88 meV the length √(ħ/2mω) is 8.6 Å. The polaron is bound by 270 meV, and its mass is 1.1.", "Holes, at Γ: the conductivity mass is 7.6, and α uses ⟨√m⟩² = 9.5. Summed over the polar modes, α is 11.81, and with a mean phonon of 90 meV the length √(ħ/2mω) is 2.1 Å. The polaron is bound by 1580 meV, and its mass is 5400. With the band's anisotropy, the coupling is taken to add to the polaron's mass as α = 14.61 would in a round band. By direction and band, the masses run from about 3.9 to 20 or more, so one mass stands for them only roughly. The polaron's binding and mass count as no value, since so strongly coupled a carrier may well trap itself and hop, which a large polaron's model doesn't describe.", "The lowest vibration at Γ, at 25 cm⁻¹, is too near zero to tell whether the crystal would distort."]}, "run_times": {"this_property": ["r²SCAN DFPT Γ-point phonons, permittivity and Born charges with their ground state (40 atoms, 24 k-points, further k-points of its own for the field's response): 3.0 min on 4 vCPUs (AMD EPYC 9R45).", "r²SCAN single point with band energies (40 atoms, 24 k-points, bands at 56 k-points): 22 s on 16 vCPUs (Intel Xeon).", "Together these used 18 vCPU-minutes."]}}